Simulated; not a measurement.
{"formula": "Sr2CoN2", "space_group": "C2/m", "property": "magnetic ordering temperature, exchange couplings and magnons", "method": {"name": "r²SCAN linear response, with a classical Monte Carlo", "program": "The DFT code and UppASD 6.0.2", "known_error": "On insulators it came within a fifth of the measured ordering temperature for 10 of 16 in our first test, but within a quarter for only 3 of 11 in a second, where it gave 0.5 to 5 times the measured one."}, "notes": ["These values belong to the calculated collinear order, which may well not be the real one, and another order would have others.", "The spins are turned slightly, with all the electrons free to relax, and the energy is mapped on E = −Σ J e·e over pairs of unit vectors, so a positive J favours parallel spins.", "The response is on a k-mesh of 90 points, with 212 empty bands and a smearing of 0.05 eV.", "The model leaves out anisotropy, which can hold a collinear order against a small gain.", "The Curie–Weiss temperature is much rougher than an ordering temperature, and can have the wrong sign where couplings compete.", "A coupling's neighbours are the number of such pairs that an atom of its first site has, on average.", "With the same couplings, quantum spins S would have mean-field and Curie–Weiss temperatures (S + 1)/S times as large as these classical ones.", "An element's sites are numbered as they come in the structure.", "The remaining notes are on the crystal's structure and ground state.", "r²SCAN can choose the wrong magnetic order, or give one to a crystal that really has none."], "caution": "Some of these results are doubtful; see the notes after them.", "structure": {"cell": {"a": 11.342, "b": 5.286, "c": 7.177, "beta": 124.22}, "sites": [["Sr", "4i", 0.0531, 0, 0.2865], ["Sr", "4i", 0.3197, 0, 0.9082], ["Co", "4i", 0.3719, 0, 0.3788], ["N", "4i", 0.1941, 0, 0.116], ["N", "4i", 0.4736, 0, 0.6832]], "relaxed_in": "r²SCAN", "starting_structure": "a calculated one from the Alexandria database"}, "values": {"neel_temperature_K": null, "mean_field_temperature_K": null, "curie_weiss_temperature_K": -820, "model_keeps_the_order": false, "magnon_bandwidth_meV": null, "mean_spins_with_what_they_induce_μB": {"Co": 2.13}, "chief_couplings": [{"pair": "Co–Co", "distance_Å": 2.4, "neighbours": 1, "spins": "opposed", "J_meV": -208.2}, {"pair": "Co–Co", "distance_Å": 5.22, "neighbours": 2, "spins": "half opposed", "J_meV": 2.1}, {"pair": "Co–Co", "distance_Å": 5.29, "neighbours": 2, "spins": "opposed", "J_meV": -2.3}, {"pair": "Co–Co", "distance_Å": 7.47, "neighbours": 1, "spins": "opposed", "J_meV": -2.6}]}, "ground_state": {"method": "r²SCAN", "program": "dft", "energy_above_hull_meV_per_atom": 50, "magnetic_order": "antiferromagnetic"}, "notes_on_the_results": {"notes": ["In this calculation it is an insulator. The moments on N1 (0.17 μB) and N2 (0.13 μB) count as induced, and not as spins.", "All of one atom's couplings add up to: Co +215 meV. In such a sum each counts as positive where it favours this order. The model fades them out between 7 and 14 Å, and each sum is of the faded ones, though the chief couplings are given whole. In the model, parallel spins lie 213 meV per spin above this order, with the structure held.", "Cooled in UppASD, the model ends in a spiral or canted state, 1.7 meV per spin below this order. That gain is 1.5% of the cooled state's energy. In that state the Co–Co pairs at 5.22 Å that are opposed in this order have a mean cosine of +0.22, and the Co–Co pairs at 7.01 Å that are parallel in this order have a mean cosine of −1.00.", "In a classical Monte Carlo (UppASD) the cooled state orders at 43 K, against 841 K in mean field. Since that state isn't the collinear order that was calculated, neither of its temperatures is given as a value.", "The remaining notes are on the crystal's structure and ground state.", "The crystal lies 50 meV per atom above another structure of this formula, one built by analogy with a form of Sr₂NiN₂, in space group I4/mmm.", "Without a U, the gap in r²SCAN of a compound with moments on an open d shell can be several times too narrow."]}, "run_times": {"this_property": ["r²SCAN single point (20 atoms, 60 k-points, spin-polarised, light settings): 14 s on 16 vCPUs (AMD EPYC).", "r²SCAN single point with exchange couplings (20 atoms, 90 k-points, spin-polarised): 18 min on 16 vCPUs (AMD EPYC).", "UppASD, classical Heisenberg Monte Carlo temperature scan with the model's ground state (4 spins and 252 couplings per cell, supercells of some thousands of spins): 34 s on 16 vCPUs (AMD EPYC).", "Together these used 5.0 vCPU-hours."]}}